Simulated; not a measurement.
{"formula": "SrSe2O5", "space_group": "P-1", "property": "surface energy and band edges", "of": {"face": "(0 0 1)", "termination": "O, with Se at 0.93 Å beneath it as cut"}, "method": {"name": "r²SCAN on a slab, with HSE06 for the band edges that are marked so", "program": "dft", "known_error": "In our tests on ten faces, ionisation energies were on average 0.4 eV off in HSE06 and 0.8 in r²SCAN, and up to 1.1 and 1.7 too low (MgO), and seven faces' affinities 0.3 and 0.4 eV off on average, and up to 0.9 and 1.2; the surface energy is untested."}, "notes": ["The cut isn't flat, but goes round some atoms.", "The cut breaks 4.2 Sr–O (2.59 Å) bonds per nm², for the two new faces together.", "The slab is bare and stoichiometric. A learned potential (PET-OMat) chose its cut and starting positions, from which r²SCAN relaxed it, with its middle held. A reconstruction may have been missed.", "The remaining notes are on the crystal's structure and ground state.", "The gap in r²SCAN is typically 20 to 30% too narrow, by our tests."], "structure": {"cell": {"a": 6.932, "b": 6.993, "c": 10.909, "alpha": 85.22, "beta": 81.45, "gamma": 79.67}, "sites": [["Sr", "2i", 0.1838, 0.1081, 0.2567], ["Sr", "2i", 0.3058, 0.142, 0.6079], ["Se", "2i", 0.0826, 0.6645, 0.1211], ["Se", "2i", 0.1987, 0.6607, 0.4589], ["Se", "2i", 0.3743, 0.2306, 0.9331], ["Se", "2i", 0.3822, 0.6654, 0.714], ["O", "2i", 0.0321, 0.2754, 0.4726], ["O", "2i", 0.038, 0.7887, 0.2513], ["O", "2i", 0.1629, 0.402, 0.877], ["O", "2i", 0.1852, 0.8385, 0.7339], ["O", "2i", 0.1973, 0.4472, 0.1645], ["O", "2i", 0.2598, 0.0683, 0.0199], ["O", "2i", 0.2928, 0.8673, 0.4459], ["O", "2i", 0.3163, 0.528, 0.5956], ["O", "2i", 0.4495, 0.212, 0.3691], ["O", "2i", 0.4696, 0.1297, 0.7991]], "relaxed_in": "r²SCAN", "starting_structure": "a calculated one from the Materials Project", "slab": {"atoms": 64, "thickness_A": 21.5, "surface_cell": {"a": 6.93, "b": 6.99, "gamma": 79.7}}}, "values": {"surface_energy_J_per_m2": 0.24, "ionisation_energy_eV": 6.91, "electron_affinity_eV": 3.14, "ionisation_energy_hse06_eV": 7.49, "electron_affinity_hse06_eV": 2.75, "gap_at_face_eV": 3.77, "tensile_surface_stress_averaged_over_directions_N_per_m": 0.0, "outer_atoms_move_out_from_slab_middle_A": {"O": -0.29}}, "ground_state": {"method": "r²SCAN", "program": "dft", "energy_above_hull_meV_per_atom": 0, "magnetic_order": "none"}, "run_times": {"this_property": ["The learned potential PET-OMat, first guess at the structure, which DFT may not use (32 atoms): 11 s on 4 vCPUs (Intel Xeon).", "The learned potential PET-OMat, screening and relaxations of candidate slabs, 3 runs (at most 128 atoms): from 4.3 min (1 face) to 16 min (13 faces) on 16 vCPUs (AMD EPYC), summing to 25 min.", "r²SCAN relaxation in a fixed cell, 6 runs (cell with vacuum): from 36 s (96 atoms, 6 k-points, 6 steps) to 2.3 min (64 atoms, 6 k-points, 9 steps) on 16 vCPUs, summing to 6.7 min.", "r²SCAN single point, 11 runs: from 5 s (32 atoms, 24 k-points) to 71 s (96 atoms, 6 k-points, cell with vacuum) on 16 vCPUs, summing to 5.1 min.", "r²SCAN single point (32 atoms, 4 k-points, cell with vacuum): 41 s on 4 vCPUs (Intel Xeon).", "r²SCAN single point with band energies, 4 runs: from 6 s (32 atoms, 18 k-points, bands at 1 k-point) to 82 s (64 atoms, 9 k-points, bands at 20 k-points, cell with vacuum) on 16 vCPUs, summing to 3.3 min.", "r²SCAN single point with band energies (32 atoms, 12 k-points, bands at 1 k-point): 33 s on 4 vCPUs (Intel Xeon).", "HSE06 single point with band energies (32 atoms, 12 k-points, bands at 4 k-points): 56 s on 16 vCPUs (AMD EPYC).", "HSE06 single point, 3 runs (4 k-points, cell with vacuum): from 49 s (32 atoms) to 2.9 min (64 atoms) on 16 vCPUs (Intel Xeon), summing to 6.3 min.", "Together these used 13 vCPU-hours.", "These runs were for 3 cuts of its faces together."]}}